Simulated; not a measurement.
{"formula": "ZrS3", "space_group": "Cmcm", "property": "point defect", "of": {"defect": "S vacancy", "site": ["S", "8g", 0.2015, 0.9118, 0.25]}, "method": {"name": "HSE06 supercell at one k-point, with the atoms held where r²SCAN+rVV10 left them after a search in PBEsol, and corrected for its size", "program": "VASP 6.6.1, with our DFT code for the band gap and the permittivities, and pydefect 0.10.1 for the correction", "known_error": "Seven anion vacancies' levels were 0.5 eV from measured ones on average."}, "notes": ["VASP then ran HSE06 on one of the defect's structures and on the perfect cell, with the atoms held. Those are the states that were stable in r²SCAN or might become so, and the hybrid hasn't tested any other charge. The valence-band top is the perfect cell's highest level, moved by r²SCAN's step from its k-point to the true top, and the gap of 1.8 eV is HSE06's by our DFT code.", "Only the nearest neighbours are listed, so longer bonds may be left out.", "The remaining notes are on the crystal's structure and ground state.", "The gap in r²SCAN+rVV10 is typically 20 to 30% too narrow, by our tests."], "caution": "The crystal's structure or ground state is in some doubt; see the notes after the results.", "structure": {"cell": {"a": 5.144, "b": 18.237, "c": 3.637}, "sites": [["Zr", "4c", 0, 0.1742, 0.25], ["S", "4c", 0, 0.7233, 0.25], ["S", "8g", 0.2015, 0.9118, 0.25]], "relaxed_in": "r²SCAN+rVV10", "starting_structure": "a calculated one from the Alexandria database"}, "values": {"host_band_gap_eV": 1.82, "stable_charges": [0], "transition_levels": []}, "ground_state": {"method": "r²SCAN+rVV10", "program": "our DFT code", "energy_above_hull_meV_per_atom": 7, "magnetic_order": "none"}, "notes_on_the_results": {"notes": ["Charges from +2 to −2 were calculated, in a supercell of 48 atoms whose images lie 10.1 Å apart. There, at one mean-value k-point, away from Γ, VASP relaxed eight defect structures with PBEsol, and then, with r²SCAN+rVV10, the best at each charge that the defect held. A relaxation stops, often at its first step in the second functional, once it is predicted to gain under 4 meV more in the first or 8 meV in the second, and that gain is counted. One that runs out of steps may have up to 50 meV left. The size correction (after Kumagai and Oba) uses a static permittivity of 5.6 to 15.1 by axis. Of two sites it is on the one that is lowest at a charge of 0, by 2.77 eV in PBEsol. Its other charges were started only there, and on another site its levels may differ.", "The defect is neutral at every Fermi level, with no level found in the gap. No positive state was found to be stable in the gap. No negative state was found to be stable in the gap.", "Counting from the valence-band top, the study from r²SCAN+rVV10's energies, in the same gap, has no level in the gap.", "At a charge of 0, one S atom nearby moves 1.1 Å, to lie between two empty sites, and then has 2 Zr at 2.45 Å.", "The remaining notes are on the crystal's structure and ground state.", "The crystal lies 7 meV per atom above another structure of this formula, one from the Materials Project in space group P2_1/m."]}, "run_times": {"this_property": ["Our DFT code, r²SCAN single point, 2 runs (8 atoms): 4 s (60 k-points) and 17 s (200 k-points) on 4 vCPUs.", "Our DFT code, r²SCAN single point with band energies, 2 runs (8 atoms, 60 k-points): 6 s (bands at 4 k-points) and 22 s (bands at 83 k-points) on 4 vCPUs.", "Our DFT code, HSE06 single point with band energies (8 atoms, 96 k-points, bands at 1 k-point): 38 s on 16 vCPUs (AMD EPYC).", "Our DFT code, r²SCAN single point with band energies (8 atoms, 140 k-points, bands at 4 k-points): 6 s on 4 vCPUs (AMD EPYC).", "Our DFT code, r²SCAN DFPT Γ-point phonons, permittivity and Born charges with their ground state (8 atoms, 120 k-points, further k-points of its own for the field's response): 26 s on 16 vCPUs (AMD EPYC).", "pydefect, finite-size charge corrections, 6 runs: 2 s each on 4 vCPUs (AMD EPYC), summing to 12 s.", "Its runs, timed or not, include those on the perfect crystal, and the semilocal search for the defect's structures."]}}